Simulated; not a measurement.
{"formula": "Ba2NdRuO6", "space_group": "Fm-3m", "property": "magnetic ordering temperature, exchange couplings and magnons", "method": {"name": "r²SCAN linear response, with a classical Monte Carlo", "program": "Our DFT code and UppASD 6.0.2", "known_error": "On insulators it came within a fifth of the measured ordering temperature for 10 of 16 in our first test, but within a quarter for only 3 of 11 in a second, where it gave 0.5 to 5 times the measured one."}, "notes": ["These values belong to the calculated collinear order, which may well not be the real one, and another order would have others.", "The spins are turned slightly, with all the electrons free to relax, and the energy is mapped on E = −Σ J e·e over pairs of unit vectors, so a positive J favours parallel spins.", "The response is on a k-mesh of 108 points, with 212 empty bands and a smearing of 0.05 eV.", "The model leaves out anisotropy, which can hold a collinear order against a small gain.", "The Curie–Weiss temperature is much rougher than an ordering temperature, and can have the wrong sign where couplings compete.", "A coupling's neighbours are the number of such pairs that an atom of its first site has, on average.", "With the same couplings, quantum spins S would have mean-field and Curie–Weiss temperatures (S + 1)/S times as large as these classical ones.", "The remaining notes are on the crystal's structure and ground state.", "Nd is calculated as trivalent, with its 4f electrons held in the core, so their moment and levels are left out. Its PAW file is pslibrary's, regenerated with an added f projector that was set by agreement with VASP.", "r²SCAN can choose the wrong magnetic order, or give one to a crystal that really has none."], "caution": "Some of these results are doubtful; see the notes after them.", "structure": {"cell": {"a": 8.516}, "sites": [["Ba", "8c", 0.25, 0.25, 0.25], ["Nd", "4a", 0, 0, 0], ["Ru", "4b", 0.5, 0.5, 0.5], ["O", "24e", 0.2708, 0, 0]], "relaxed_in": "r²SCAN", "starting_structure": "a calculated one from the Materials Project"}, "values": {"neel_temperature_without_4f_moments_K": null, "mean_field_temperature_without_4f_moments_K": null, "curie_weiss_temperature_without_4f_moments_K": -253, "model_keeps_the_order": false, "magnon_bandwidth_meV": null, "mean_spins_with_what_they_induce_μB": {"Ru": 2.9}, "chief_couplings": [{"pair": "Ru–Ru", "distance_Å": 6.02, "neighbours": 4, "spins": "parallel", "J_meV": -6.75}, {"pair": "Ru–Ru", "distance_Å": 6.02, "neighbours": 8, "spins": "opposed", "J_meV": -4.86}, {"pair": "Ru–Ru", "distance_Å": 8.52, "neighbours": 6, "spins": "parallel", "J_meV": 0.12}, {"pair": "Ru–Ru", "distance_Å": 10.43, "neighbours": 24, "spins": "67% opposed", "J_meV": -0.02}]}, "ground_state": {"method": "r²SCAN", "program": "our DFT code", "energy_above_hull_meV_per_atom": 0, "magnetic_order_without_4f_moments": "antiferromagnetic"}, "notes_on_the_results": {"notes": ["In this calculation it is an insulator. The 4f spins of Nd are left out, since those electrons are held in the core. So these results are for the other spins alone. In the real crystal the 4f spins couple to those, which can change the order, its temperature and its magnons, most where the other spins' own couplings are weak.", "All of one atom's couplings add up to: Ru +12.8 meV. In such a sum each counts as positive where it favours this order. The model fades them out between 7 and 14 Å, and each sum is of the faded ones, though the chief couplings are given whole. Pairs that the crystal's symmetry relates have different couplings in this order, which no Heisenberg model on a rigid lattice would give. The couplings are therefore averaged, and then add up to: Ru +22.8 meV. In the model, parallel spins lie 44 meV per spin above this order, with the structure held.", "In the model this order is stable against every small turn, so no spiral, canting or other order lies lower. That is for the averaged couplings. With those that were calculated, a small turn lowers this order's energy markedly, so a canted state or another order may lie lower.", "In a classical Monte Carlo (UppASD) it orders at 33 K, against 88 K in mean field. Couplings that oppose this order cancel 49% of those that favour it. The Monte Carlo's figure is sensitive to errors in that share.", "Magnons, by UppASD's linear spin-wave theory without anisotropy: their band is 31 meV wide, and long waves travel at 20 km/s in the fastest direction and 3.7 in the slowest.", "Since the couplings that were calculated leave this order far from stable, neither its ordering temperatures nor its magnons count as values.", "In our tests this response put near neighbours' couplings up to about 4 meV too far in favour of the order that it started from. With couplings as weak as these, that can decide whether the order is stable, and raise its temperature and its magnons' energies and speeds.", "The remaining notes are on the crystal's structure and ground state.", "Without a U, the gap in r²SCAN of a compound with moments on an open d shell can be several times too narrow.", "The ground state leaves out spin–orbit coupling, which is strong on Ru, and can change or remove the moments, and with them the order and any gap."]}, "run_times": {"this_property": ["Our DFT code, r²SCAN single point (20 atoms, 64 k-points, spin-polarised, light settings): 20 s on 4 vCPUs (AMD EPYC).", "Our DFT code, r²SCAN single point with exchange couplings (20 atoms, 108 k-points, spin-polarised): 2.7 min on 16 vCPUs (AMD EPYC).", "UppASD, classical Heisenberg Monte Carlo temperature scan with the model's ground state and spin waves (2 spins and 78 couplings per cell, supercells of some thousands of spins): 24 s on 16 vCPUs (AMD EPYC).", "Together these used 51 vCPU-minutes."]}}